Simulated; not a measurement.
{"material": "amorphous SiO₂/largely crystalline HfO₂ with an oxide layer of 50% Mg and 50% V, at 3.6×10¹⁴ cations/cm²", "family": "thinner and thicker dipole layers between amorphous silica and largely crystalline hafnia", "design": {"dopant": "V", "codopant": "Mg", "share": 50, "cations": 4}, "added_cations_1e14_per_cm2": {"Mg": 1.81, "V": 1.81}, "method": "Learned potentials made this structure. NEP89 quenched the two films, and PET-MAD relaxed them, and then, with every mass set to 25 u, melted the middle of the stack at 5000 K, held it at 3200 K for 4.5 ps, cooled it to 1400 K in 9 ps and then to 100 K, and relaxed it. r²SCAN at 500 eV (PAW, Γ point, dipole correction) then relaxed it for up to 12 steps, towards 0.12 eV/Å. Atoms tagged 0 stayed where the potentials put them, and those tagged 2 moved as one body. The undoped stacks' and crystalline oxides' values were calculated beforehand in the DFT code, with the same PAW files. A threshold shift is the vacuum step of a blank, which is the same stack with a layer of HfO₂, less this stack's. The blank's layer has as many cations as this one. What HSE06 adds to the blank is taken from a blank with eight. No cell was tested for whether bonds still join the silica to the hafnia.", "check_against_measurements": "At this dose the method failed its check. With La, Al and Y, mean shifts from the blank were 0.165 V off, where predicting no shift gives 0.166, though the three came out in the measured order. From the stack with no layer, which wasn't the check's zero, they were 0.05 V off. The measured values were interpolated or scaled from other doses, and the other elements and quantities are unchecked at this one. Measured with Mg alone, in other stacks: −0.2 V (Ritzenthaler et al., ICICDT 2015) and −0.5 V (Sato et al., VLSI Symposium 2008), both at unknown doses. No measured shift was compared for V.", "limits": "There is no silicon channel, gate metal or fixed charge, and the layer was put at the interface by hand. The potentials have no explicit long-range electrostatics. PET-MAD's energies favour large dipoles more than r²SCAN's do, so it probably exaggerates differences between layers. The slab's free faces can set its gap. The melt's height is fixed by an assumed volume for each oxide, which the added thickness mostly repeats.", "note": "This is one small glass. Its step scatters from glass to glass by 0.6 to 1.2 V, depending on the layer, so only the mean of many is a prediction. A state's shares are as the DFT code divides it among the atoms, and another division would give other shares.", "zero_of_the_shifts": "The blank only adds HfO₂ to HfO₂, which should shift nothing, yet its vacuum step lies 0.21 ± 0.05 V from that of the stack with no layer, for an unknown cause. So the zero of these shifts is unsure by about that much, and those from the blank were mostly more negative than the measured ones. This layer's mean shift is negative from the blank and positive from the stack with no layer, so the calculation doesn't show which way it moves a threshold.", "threshold_shift_of_all_cells_V": {"mean": -0.188, "standard_error": 0.069, "cells": 125, "mean_from_the_stack_with_no_layer": 0.022}, "r2SCAN": {"vacuum_step_hafnia_less_silica_eV": -0.389, "slab_gap_eV": 2.024, "highest_filled_state_shares": {"O": 0.95, "Si": 0.01, "Hf": 0.03, "Mg": 0.01, "V": 0.0}, "lowest_empty_state_shares": {"O": 0.25, "Si": 0.0, "Hf": 0.05, "Mg": 0.0, "V": 0.7}, "threshold_shift_V": -1.313, "largest_force_left_eV_per_angstrom": 0.308, "dopants": {"Mg": {"effective_coordination_number": 4.44, "oxygen_bond_angstrom": 1.988, "share_of_its_oxygens_on_Si": 0.5, "share_of_its_oxygens_on_Hf": 0.62}, "V": {"effective_coordination_number": 4.03, "oxygen_bond_angstrom": 1.733, "share_of_its_oxygens_on_Si": 0.22, "share_of_its_oxygens_on_Hf": 0.67}}, "Si_O_Si_bridges": 41, "oxygens_on_one_Si": 13, "O_O_bonds": 0}, "structure_from_the_learned_potentials": {"cell_angstrom": [10.5, 10.5, 28.0], "elements": "O Si Si O O Si Si O O Si O O Si O O O O O Si O O O O O O O O O Si O O Si O O O Si Si O O O Si O O O Si O O Si O O Si Si Si O Si O O O O Si O O Si Si Si O Si Si O O O O O O Hf O Hf Hf O O O O Hf Hf O Hf O O O O O O Hf Hf O O Hf Hf O O Hf O O Hf Hf O O O O Hf Hf O O Hf O O Hf O O O O O Hf O O Hf O Hf O Hf O O O O Hf O O O Hf O O O O Hf Mg V O O V O O Mg O O O", "tags": "01110100000101101000111101010101000000001111011110100011100101011101100111221122212122111222121122112212222111121121112212121211122222121122112111111111111", "positions_angstrom": [[0.079, 10.281, 7.826], [9.891, 8.093, 13.314], [7.013, 5.714, 10.782], [1.026, 3.345, 9.94], [1.404, 2.57, 7.622], [6.268, 3.177, 9.246], [5.028, 10.358, 7.19], [2.867, 2.865, 5.512], [10.083, 4.404, 7.846], [9.795, 4.608, 6.234], [2.537, 8.238, 8.594], [6.548, 4.741, 9.587], [1.362, 2.436, 6.001], [8.962, 8.145, 14.607], [4.84, 0.444, 11.176], [9.0, 10.304, 5.667], [7.752, 6.929, 10.023], [5.268, 10.115, 8.769], [1.043, 3.939, 8.422], [8.203, 4.44, 5.883], [9.068, 9.143, 9.577], [5.747, 6.365, 11.61], [9.792, 2.928, 11.716], [2.614, 10.102, 13.607], [4.459, 1.349, 6.887], [1.289, 1.169, 11.796], [0.972, 0.906, 5.61], [4.49, 8.306, 10.349], [0.024, 10.211, 6.188], [2.205, 4.266, 12.577], [4.045, 9.175, 6.657], [5.128, 2.041, 11.104], [6.815, 3.069, 7.666], [0.403, 8.743, 5.667], [2.076, 5.134, 8.027], [9.358, 0.05, 8.878], [3.682, 5.298, 8.249], [0.218, 3.483, 5.474], [10.279, 6.094, 5.784], [7.656, 1.917, 5.547], [4.282, 6.831, 10.967], [0.219, 9.453, 12.948], [4.714, 2.709, 9.633], [5.023, 8.787, 13.386], [0.621, 7.326, 6.407], [3.867, 5.714, 9.822], [7.827, 4.974, 11.952], [5.352, 9.669, 10.328], [6.853, 9.325, 10.814], [2.228, 7.192, 6.197], [1.175, 0.233, 13.18], [4.264, 2.882, 6.358], [7.805, 0.562, 6.412], [8.265, 0.832, 7.957], [0.369, 2.105, 10.829], [6.766, 2.336, 10.622], [1.734, 5.684, 16.368], [6.435, 10.212, 6.408], [4.238, 3.925, 7.615], [3.85, 9.318, 14.338], [4.31, 6.599, 7.495], [1.029, 6.908, 10.553], [3.308, 7.849, 7.206], [3.488, 3.744, 13.366], [1.243, 7.498, 9.172], [9.959, 1.122, 9.92], [7.058, 3.302, 6.095], [8.141, 8.37, 10.669], [3.39, 6.871, 12.265], [5.545, 3.432, 5.478], [0.199, 7.421, 7.992], [0.354, 6.792, 13.506], [6.824, 3.924, 17.792], [1.623, 7.138, 18.498], [4.281, 3.853, 21.0], [0.399, 3.856, 22.475], [6.008, 8.976, 18.429], [5.052, 6.787, 13.929], [5.696, 5.608, 20.518], [3.166, 5.602, 20.712], [2.84, 0.351, 22.523], [9.715, 7.366, 18.945], [6.944, 2.102, 22.101], [2.994, 7.149, 17.058], [8.418, 5.603, 20.713], [6.945, 9.101, 22.101], [9.523, 6.089, 16.611], [1.648, 3.998, 18.455], [6.564, 6.67, 15.184], [8.09, 7.351, 22.525], [5.65, 3.856, 22.473], [5.693, 2.106, 20.515], [2.683, 3.7, 16.679], [1.696, 9.1, 22.102], [9.67, 4.196, 14.064], [4.592, 3.852, 19.023], [1.695, 5.602, 22.103], [4.282, 7.353, 21.002], [0.483, 1.181, 14.301], [2.149, 9.257, 17.287], [1.695, 2.102, 22.101], [0.399, 0.355, 22.474], [1.878, 1.696, 17.283], [9.532, 3.853, 21.001], [9.531, 7.354, 21.001], [0.398, 7.357, 22.477], [0.444, 2.106, 20.517], [2.997, 3.11, 14.79], [6.945, 9.208, 16.673], [8.068, 7.45, 16.227], [5.707, 5.462, 18.308], [3.168, 9.102, 20.713], [4.293, 10.243, 15.579], [0.26, 5.576, 18.235], [8.091, 0.351, 22.523], [4.171, 5.437, 16.995], [0.413, 8.939, 18.433], [0.398, 3.468, 16.237], [2.84, 7.349, 22.525], [3.167, 2.104, 20.712], [9.439, 9.24, 16.999], [8.417, 9.103, 20.713], [9.66, 2.3, 15.176], [2.841, 3.852, 22.526], [9.214, 1.738, 17.089], [9.531, 0.353, 21.0], [4.523, 0.109, 18.758], [5.841, 2.325, 18.363], [4.387, 2.262, 17.029], [4.28, 0.353, 21.0], [5.648, 0.357, 22.474], [0.446, 5.607, 20.518], [8.417, 2.104, 20.711], [5.648, 7.356, 22.476], [3.362, 0.429, 17.144], [0.445, 9.106, 20.517], [4.453, 7.612, 18.579], [8.883, 8.007, 12.021], [6.946, 5.602, 22.102], [5.696, 9.106, 20.518], [6.946, 7.14, 18.137], [9.627, 3.944, 18.915], [8.091, 3.852, 22.525], [0.26, 2.348, 18.348], [0.211, 5.52, 15.111], [8.686, 3.671, 12.782], [8.22, 0.531, 15.302], [3.54, 7.793, 15.099], [8.299, 0.088, 16.876], [4.451, 2.739, 12.377], [4.526, 4.922, 13.823], [1.638, 6.046, 12.242], [7.077, 0.568, 18.224], [10.222, 0.34, 18.941], [7.945, 2.488, 13.638]]}, "structure_after_r2SCAN": {"cell_angstrom": [10.5, 10.5, 28.0], "elements": "O Si Si O O Si Si O O Si O O Si O O O O O Si O O O O O O O O O Si O O Si O O O Si Si O O O Si O O O Si O O Si O O Si Si Si O Si O O O O Si O O Si Si Si O Si Si O O O O O O Hf O Hf Hf O O O O Hf Hf O Hf O O O O O O Hf Hf O O Hf Hf O O Hf O O Hf Hf O O O O Hf Hf O O Hf O O Hf O O O O O Hf O O Hf O Hf O Hf O O O O Hf O O O Hf O O O O Hf Mg V O O V O O Mg O O O", "tags": "01110100000101101000111101010101000000001111011110100011100101011101100111221122212122111222121122112212222111121121112212121211122222121122112111111111111", "positions_angstrom": [[0.079, 10.281, 7.826], [10.022, 8.092, 13.071], [7.044, 5.758, 10.546], [0.941, 3.389, 9.955], [1.404, 2.57, 7.622], [6.213, 3.196, 9.205], [5.028, 10.358, 7.19], [2.867, 2.865, 5.512], [10.083, 4.404, 7.846], [9.795, 4.608, 6.234], [2.537, 8.238, 8.594], [6.43, 4.788, 9.427], [1.362, 2.436, 6.001], [9.073, 8.319, 14.322], [4.915, 0.442, 11.178], [9.0, 10.304, 5.667], [7.668, 7.017, 9.765], [5.268, 10.115, 8.769], [1.043, 3.939, 8.422], [8.203, 4.44, 5.883], [9.143, 9.124, 9.528], [5.852, 6.33, 11.52], [9.854, 2.612, 11.942], [2.816, 9.966, 13.164], [4.459, 1.349, 6.887], [1.466, 1.114, 11.536], [0.972, 0.906, 5.61], [4.572, 8.284, 10.296], [0.024, 10.211, 6.188], [2.231, 4.299, 12.738], [4.045, 9.175, 6.657], [5.146, 2.043, 11.084], [6.815, 3.069, 7.666], [0.403, 8.743, 5.667], [2.076, 5.134, 8.027], [9.358, 0.05, 8.878], [3.682, 5.298, 8.249], [0.218, 3.483, 5.474], [10.279, 6.094, 5.784], [7.656, 1.917, 5.547], [4.366, 6.823, 10.938], [0.344, 9.434, 12.62], [4.687, 2.661, 9.604], [5.289, 8.72, 13.077], [0.621, 7.326, 6.407], [3.865, 5.706, 9.82], [8.107, 5.019, 11.488], [5.41, 9.662, 10.322], [6.937, 9.368, 10.746], [2.228, 7.192, 6.197], [1.374, 0.155, 12.896], [4.264, 2.882, 6.358], [7.805, 0.562, 6.412], [8.265, 0.832, 7.957], [0.381, 2.075, 10.806], [6.761, 2.417, 10.588], [2.016, 5.846, 16.159], [6.435, 10.212, 6.408], [4.238, 3.925, 7.615], [4.11, 9.374, 13.954], [4.31, 6.599, 7.495], [1.046, 6.88, 10.527], [3.308, 7.849, 7.206], [3.606, 3.778, 13.384], [1.234, 7.526, 9.172], [9.919, 1.16, 9.884], [7.058, 3.302, 6.095], [8.166, 8.351, 10.552], [3.48, 6.862, 12.229], [5.545, 3.432, 5.478], [0.199, 7.421, 7.992], [0.472, 6.815, 13.359], [7.14, 4.23, 17.531], [1.848, 7.444, 18.201], [4.496, 4.116, 20.549], [0.614, 4.119, 22.023], [6.246, 9.304, 18.019], [5.262, 6.783, 13.867], [5.912, 5.871, 20.066], [3.382, 5.866, 20.261], [3.056, 0.615, 22.072], [9.913, 7.664, 18.459], [7.16, 2.365, 21.649], [3.206, 7.417, 16.781], [8.634, 5.867, 20.261], [7.161, 9.365, 21.65], [9.817, 6.212, 16.232], [1.874, 4.236, 18.127], [6.836, 6.695, 15.048], [8.306, 7.615, 22.073], [5.865, 4.119, 22.021], [5.909, 2.369, 20.064], [3.283, 3.971, 16.72], [1.911, 9.364, 21.651], [9.607, 4.299, 13.863], [4.723, 4.101, 18.468], [1.911, 5.865, 21.652], [4.498, 7.617, 20.55], [0.839, 1.099, 14.101], [2.408, 9.502, 16.852], [1.911, 2.366, 21.649], [0.615, 0.619, 22.023], [2.282, 1.978, 17.179], [9.748, 4.116, 20.549], [9.747, 7.618, 20.55], [0.614, 7.621, 22.025], [0.66, 2.37, 20.066], [3.244, 3.194, 14.849], [7.134, 9.411, 16.178], [8.375, 7.563, 15.982], [6.009, 5.786, 17.913], [3.383, 9.365, 20.261], [4.523, 10.472, 15.049], [0.537, 5.828, 17.873], [8.306, 0.615, 22.072], [4.53, 5.768, 16.54], [0.654, 9.231, 18.0], [0.51, 3.499, 15.87], [3.056, 7.613, 22.074], [3.382, 2.368, 20.26], [9.676, 9.505, 16.55], [8.633, 9.367, 20.261], [9.936, 2.336, 14.743], [3.057, 4.115, 22.075], [9.321, 1.833, 16.617], [9.746, 0.617, 20.548], [4.712, 0.271, 18.3], [6.257, 2.552, 17.981], [4.886, 2.382, 16.635], [4.496, 0.617, 20.548], [5.864, 0.62, 22.022], [0.662, 5.871, 20.067], [8.633, 2.367, 20.259], [5.864, 7.62, 22.025], [3.64, 0.695, 16.654], [0.661, 9.37, 20.065], [4.7, 7.812, 18.231], [8.973, 7.862, 11.821], [7.161, 5.865, 21.651], [5.911, 9.369, 20.066], [7.205, 7.452, 17.817], [9.866, 4.186, 18.474], [8.307, 4.115, 22.074], [0.452, 2.573, 17.862], [0.52, 5.399, 14.847], [8.645, 3.738, 12.577], [8.51, 0.653, 14.671], [3.795, 7.957, 14.856], [8.444, 0.202, 16.257], [4.442, 2.741, 12.333], [4.72, 4.937, 13.679], [1.751, 6.039, 12.15], [7.281, 0.723, 17.789], [10.477, 0.602, 18.495], [7.611, 2.826, 13.396]]}, "run_times": ["melt and quench of 2 cells with the learned potential PET-MAD, 64 runs (155 atoms): 1,816 to 5,618 s each on 4 vCPUs (AMD EPYC, Intel Xeon).", "r²SCAN relaxation, 128 runs (155 atoms): 90 to 798 s each on 16 vCPUs (AMD EPYC, Intel Xeon).", "HSE06 single point, 4 runs (155 atoms): 434 to 780 s each on 16 vCPUs (AMD EPYC)."]}